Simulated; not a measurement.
{"formula": "La3Ni2Ru2P4", "space_group": "P-3m1", "property": "Bader charges", "method": {"name": "r²SCAN, with Bader's analysis of the density", "program": "our DFT code", "known_error": "In our tests on over 100 crystals, our DFT code's and VASP's mean charges of an element differed by 0.01 e in the median, and by about 0.3 e at most, in perchlorates, where our DFT code's match a calculation with all the electrons."}, "notes": ["Sites are numbered by element in the order of the structure's list, and are given only where an element's atoms differ by 0.05 e or more.", "A Bader charge is not an oxidation state: in a salt it's usually smaller, and in an alloy it also counts how the atoms share the space.", "Our own script averages the atoms' charges, and gives any maximum of the density on a bond between two like atoms of a non-metal or metalloid to those atoms.", "Electrons between the atoms, as in an electride, count as an atom's unless the density has a maximum there."], "values": {"mean_charges_e": {"La": 1.53, "Ni": -0.35, "Ru": -0.09, "P": -0.93}, "charges_of_unlike_sites_e": {"P1": -0.66, "P2": -1.2}, "mean_basin_volumes_Å3": {"La": 21.0, "Ni": 15.1, "Ru": 18.1, "P": 19.5}}, "structure": {"cell": {"a": 3.957, "c": 15.297}, "sites": [["La", "1a", 0, 0, 0], ["La", "2c", 0, 0, 0.2739], ["Ni", "2d", "1/3", "2/3", 0.14], ["Ru", "2d", "1/3", "2/3", 0.5585], ["P", "2d", "1/3", "2/3", 0.4064], ["P", "2d", "1/3", "2/3", 0.864]], "relaxed_in": "r²SCAN", "starting_structure": "a calculated one from the Alexandria database"}, "ground_state": {"method": "r²SCAN", "program": "our DFT code", "energy_above_hull_meV_per_atom": 62, "magnetic_order": "none"}, "run_times": {"this_property": ["Our DFT code, r²SCAN single point with Bader charges (11 atoms, 676 k-points): 13 s on 16 vCPUs (AMD EPYC)."]}}